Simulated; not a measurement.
{"formula": "TeO2", "space_group": "P4_12_12", "property": "quasiparticle band gap", "method": {"name": "G₀W₀ from r²SCAN, without phonons or spin–orbit coupling, but for the values that name the coupling", "program": "dft", "known_error": "In our tests on 25 oxides such as SnO₂, CaO and LaAlO₃, G₀W₀ from r²SCAN missed 12 measured band gaps by 0.4 eV on average, either way, and lay 0.3 above 13 edges of absorption."}, "notes": ["For the gap with spin–orbit coupling, each band edge is moved as the coupling moves it in r²SCAN.", "Excitons absorb light below this gap: by some tens of meV in a covalent semiconductor, by up to several tenths of an eV in an oxide, and by 1 to 4 eV where molecular ions or separate groups, such as NO₂⁻ or VO₄³⁻, hold them.", "The DFT code gives the quasiparticle levels, and our own scripts extrapolate them in plane waves and k-points and interpolate them onto a denser mesh of k-points.", "Coordinates of k are in the reciprocal axes of the conventional cell."], "values": {"band_gap_eV": 4.56, "gap_type": "indirect, but nearly direct", "valence_top_at": "near k = (0.36, 0, 0)", "conduction_bottom_at": "near k = (0.25, 0.25, 0)", "least_direct_gap_eV": 4.63, "least_direct_gap_at": "near k = (0.24, 0.24, 0)", "numerical_error_eV": 0.08, "quasiparticle_weight_at_valence_top": 0.77, "quasiparticle_weight_at_conduction_bottom": 0.81, "gap_between_the_same_states_in_r²SCAN_eV": 3.43, "gap_between_the_same_states_with_bare_exchange_eV": 10.9, "band_gap_with_spin_orbit_eV": 4.47, "least_direct_gap_with_spin_orbit_eV": 4.54}, "measured": ["Measured: band gap 3.58 eV (powder, 295 K, diffuse reflectance).", "Measured: optical gap 3.75 eV (α).", "Measured: smallest direct gap 3.79 eV (alpha-TeO2 (paratellurite), powder, diffuse reflectance spectroscopy)."], "structure": {"cell": {"a": 4.845, "c": 7.704}, "sites": [["Te", "4a", 0.0299, 0.0299, 0], ["O", "8b", 0.1389, 0.262, 0.184]], "relaxed_in": "r²SCAN", "starting_structure": "a calculated one from the Materials Project"}, "ground_state": {"method": "r²SCAN", "program": "dft", "energy_above_hull_meV_per_atom": 0, "band_gap_eV": 3.43, "band_gap_with_spin_orbit_eV": 3.34, "magnetic_order": "none"}, "notes_on_the_results": {"notes": ["On 32 k-points, with the screening and the empty bands cut off at 100 eV, G₀W₀'s gap is an unconverged 4.31 eV. Extrapolating the mesh, from 16 and 32 points, changes that by −0.02 eV. Extrapolating the basis, by runs with harder PAW files and cutoffs of up to 260 eV on a coarser mesh, and by a remainder that is fitted to higher cutoffs in small cells, changes it by +0.27 eV. An edge lies between the mesh's points, where the correction is interpolated. The numerical error is about ±0.08 eV, mostly from the basis.", "The remaining notes are on the crystal's structure and ground state.", "The crystal's relaxation began in space group P2_12_12_1 with 12 atoms in the primitive cell, and ended within 0.03 Å of the higher symmetry of space group P4_12_12."]}, "run_times": {"this_property": ["G₀W₀@r²SCAN quasiparticle energies with their ground state, 5 runs (12 atoms): from 9 s (4 k-points, 467 bands, 100 eV screening cutoff) to 66 s (32 k-points, 467 bands, 100 eV screening cutoff) on 4 vCPUs, summing to 2.6 min.", "G₀W₀@r²SCAN quasiparticle energies with their ground state (12 atoms, 4 k-points, 1,777 bands, 260 eV screening cutoff): 26 s on 16 vCPUs (AMD EPYC).", "r²SCAN single point with band energies, 2 runs (12 atoms, 75 k-points): 8 s (bands at 3 k-points) and 16 s (bands at 10 k-points) on 4 vCPUs.", "r²SCAN+SOC single point with band energies (12 atoms, 75 k-points, with a search for the band edges over many further k-points): 11 s on 16 vCPUs (AMD EPYC).", "Together these used 22 vCPU-minutes."]}}